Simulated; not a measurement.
{"formula": "KMnPaO5", "space_group": "C2/c", "property": "relaxed structure and formation energy", "method": {"name": "r²SCAN+U (U = 1.7 eV on Mn)", "program": "dft", "known_error": "On oxides and halides with a U in our tests, it missed measured formation enthalpies by 0.03 eV per atom and volumes by 1% on average."}, "notes": ["A learned potential took the relaxation's first steps, and DFT finished it. No distortion of lower symmetry was looked for, except any that an order of spins or orbitals brings, so the crystal may be unstable against one.", "The values with spin–orbit coupling rest on a further run, with no atom moved and the spins started along c. All the others leave it out. With Pa to Cm we haven't tested the coupling's effect on the formation energy against measurement, and it can differ much between functionals and between programs.", "The hull is built from a list of measured and predicted phases of these elements, in the same method. Most of those were relaxed by a learned potential and then loosely by DFT, which in a few left the potential's cell as it was.", "The energies of the metals with a U, and of O₂, F₂ and Cl₂, each have a shift that is fitted to measured formation enthalpies.", "A label such as O1 counts that element's sites, in the structure's order.", "The formation energy is relative to bcc K, Mn's fitted energy, tetragonal Pa and O₂'s fitted energy.", "Our list of phases has no other structure of this formula, so none was compared.", "Few compounds of Pa have been made, so a missing competing phase is likelier than usual.", "Protactinium has no stable isotope, so this crystal is radioactive.", "In our tests on oxides, the gap in r²SCAN with a U missed measured ones by 0.5 eV on average, and was about as often too wide as too narrow.", "r²SCAN+U can choose the wrong magnetic order, or give one to a crystal that really has none."], "caution": "Some of these results are doubtful; see the notes after them.", "values": {"formation_energy_eV_per_atom": -2.675, "energy_above_hull_meV_per_atom": 189, "band_gap_eV": 0.74, "gap_is_direct": false, "least_direct_gap_eV": 0.84, "density_g_per_cm3": 5.14, "volume_Å3_per_atom": 16.36, "magnetic_order": "ferromagnetic", "kind_of_order_is_decided_in_this_method": true, "net_moment_μB_per_formula_unit": 3.0, "formation_energy_with_spin_orbit_eV_per_atom": -2.691, "band_gap_with_spin_orbit_eV": 0.73, "dimensions_of_bonding": 3, "is_polar": false, "nearest_neighbours_Å": {"Mn–O": 1.78, "Pa–O": 2.12, "K–O": 2.58}, "neighbours": {"K": "7 O at 2.58 to 3.08 Å", "Mn": "4 O (2 at 1.78 and 2 at 1.79 Å) [MnO₄ tetrahedron, angles 96 to 116°]", "Pa": "6 O (2 at 2.12, 2 at 2.19 and 2 at 2.21 Å) [PaO₆ octahedron]", "O1": "2 Pa at 2.12 Å (138° apart) and 1 K at 2.58 Å", "O2": "1 Mn at 1.79 Å, 1 Pa at 2.21 Å and 2 K at 2.79 and 3.08 Å", "O3": "1 Mn at 1.78 Å, 1 Pa at 2.19 Å and 1 K at 2.67 Å"}, "shortest_distances_of_other_pairs_Å": {"K–Mn": 3.51, "K–Pa": 3.73, "Mn–Pa": 3.74, "Pa–Pa": 3.96}, "lowest_mixture_of_other_formulas": [{"formula": "KPaO3", "space_group": "Pm-3m", "share_of_atoms": 0.417, "formation_energy_eV_per_atom": -3.456, "structure_is_from": "the Materials Project"}, {"formula": "KMn6O12", "space_group": "C2/m", "share_of_atoms": 0.396, "formation_energy_eV_per_atom": -1.947, "structure_is_from": "the Materials Project"}, {"formula": "K2Pa4O11", "space_group": "R-3c", "share_of_atoms": 0.177, "formation_energy_eV_per_atom": -3.689, "structure_is_by_analogy": true}, {"formula": "O2", "share_of_atoms": 0.01}], "energy_above_that_mixture_meV_per_atom": 189}, "structure": {"cell": {"a": 7.313, "b": 10.019, "c": 7.911, "beta": 115.41}, "sites": [["K", "4e", 0, 0.3325, 0.25], ["Mn", "4e", 0, 0.683, 0.25], ["Pa", "4a", 0, 0, 0], ["O", "4e", 0, 0.0752, 0.25], ["O", "8f", 0.0839, 0.2005, 0.6273], ["O", "8f", 0.1835, 0.4359, 0.8908]], "relaxed_in": "r²SCAN+U (U = 1.7 eV on Mn)", "before_relaxation": {"source": "a calculated one from the Alexandria database", "space_group": "C2/c", "cell": {"a": 7.449, "b": 10.121, "c": 8.008, "beta": 115.79}, "sites": [["K", "4e", 0, 0.3308, 0.25], ["Mn", "4e", 0, 0.6823, 0.25], ["Pa", "4a", 0, 0, 0], ["O", "4e", 0, 0.0725, 0.25], ["O", "8f", 0.08, 0.2006, 0.6231], ["O", "8f", 0.1872, 0.4379, 0.888]]}}, "notes_on_the_results": {"notes": ["Through its 4 O, Mn shares corners with 4 Pa. Through its 6 O, Pa shares corners with 4 Mn and 2 Pa (Pa–O–Pa 138°). That count leaves out K.", "Occupations of the d shells' natural orbitals, out of 1 for each spin, with U = 1.7 eV on Mn: Mn, majority 0.99 × 2, 0.98, 0.50, 0.49 and minority 0.29 × 2, 0.20, 0.17, 0.14.", "The electrons with a U may settle in several states, and this is the lowest that a search found in this cell.", "The band gap is indirect, from the zone-boundary point k = (0, 1, 0) to a point near k = (0.5, 0, −0.29). Both edges of the gap belong to the majority spin. The least direct gap within one spin lies at the zone-boundary point k = (0, 1, 0). Here k is in the reciprocal axes of the conventional cell."]}, "run_times": {"relaxation_and_ground_state": ["The learned potential PET-OMat, first guess at the structure, which DFT may not use (16 atoms): 12 s on 4 vCPUs (AMD EPYC).", "r²SCAN+U single point, 7 runs (16 atoms): from 33 s (3×3×3 k-mesh, spin-polarised, light settings) to 93 s (84 k-points, light settings) on 4 vCPUs (Intel Xeon), summing to 6.8 min.", "r²SCAN+U single point, 18 runs (spin-polarised): from 19 s (16 atoms, 84 k-points, light settings) to 2.2 min (16 atoms, 160 k-points) on 16 vCPUs (Intel Xeon), summing to 14 min.", "r²SCAN+U search for the lowest filling of the orbitals, 2 runs (16 atoms, 12 k-points, spin-polarised, light settings): 25 to 75 s each on 4 vCPUs (Intel Xeon).", "r²SCAN+U relaxation (16 atoms, 84 k-points, spin-polarised, 9 steps): 3.6 min on 16 vCPUs (Intel Xeon).", "r²SCAN+U single point with band energies, 3 runs (16 atoms, spin-polarised): from 32 s (48 k-points, bands at 18 k-points) to 82 s (160 k-points, bands at 178 k-points) on 16 vCPUs (Intel Xeon), summing to 2.9 min.", "r²SCAN+U+SOC single point with band energies (16 atoms, 48 k-points, bands at 18 k-points): 2.7 min on 16 vCPUs (Intel Xeon).", "Together these used 6.7 vCPU-hours."]}}